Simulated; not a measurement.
{"formula": "KHgAs", "space_group": "P6_3/mmc", "property": "relaxed structure and formation energy", "method": {"name": "r²SCAN+rVV10", "program": "our DFT code", "known_error": "On compounds with a large volume per atom in our tests, it missed measured formation enthalpies by 0.06 eV per atom and volumes by 1.7% on average. Its competing phases and elements may have used one too. Put on one zero, their energies agreed within 0.13 meV per atom in nine of ten, but about one magnetic run in fifty ended in another state."}, "notes": ["A learned potential took the relaxation's first steps, and DFT finished it. No distortion of lower symmetry was looked for, except any that an order of spins or orbitals brings, so the crystal may be unstable against one.", "The values with spin–orbit coupling rest on a further run, with no atom moved. All the others leave it out. In our tests on six compounds, our DFT code and VASP differed by 0.01 eV per atom on average in the coupling's effect on the formation energy.", "The hull is built from a list of measured and predicted phases of these elements, in the same method. Most of those were relaxed by a learned potential and then loosely by DFT, which in a few left the potential's cell as it was."], "caution": "Some of these results are doubtful; see the notes after them.", "values": {"formation_energy_eV_per_atom": -0.45, "energy_above_hull_meV_per_atom": 0, "cohesive_energy_eV_per_atom": 2.02, "band_gap_eV": 0.0, "states_at_fermi_level_per_eV_per_atom": 0.03, "unenhanced_sommerfeld_coefficient_mJ_per_K2_per_mol_of_atoms": 0.08, "density_g_per_cm3": 6.01, "volume_Å3_per_atom": 28.96, "magnetic_order": "none", "formation_energy_with_spin_orbit_eV_per_atom": -0.474, "band_gap_with_spin_orbit_eV": 0.0, "states_at_fermi_level_with_spin_orbit_per_eV_per_atom": 0.01, "dimensions_of_bonding": 3, "is_polar": false, "nearest_neighbours_Å": {"Hg–As": 2.62, "K–As": 3.58}, "neighbours": {"K": "6 As at 3.58 Å and 6 Hg at 3.58 Å [KAs₆ octahedron, angles 79 to 101°]", "Hg": "3 As at 2.62 Å [HgAs₃ trigonal plane]", "As": "3 Hg at 2.62 Å and 6 K at 3.58 Å [AsHg₃K₆ tricapped trigonal prism]"}, "lowest_mixture_of_other_formulas": [{"formula": "K2As3", "space_group": "Fmmm", "share_of_atoms": 0.476, "formation_energy_eV_per_atom": -0.531, "structure_is_by_analogy": true}, {"formula": "K2Hg7", "space_group": "P-3m1", "share_of_atoms": 0.429, "formation_energy_eV_per_atom": -0.235, "structure_is_from": "the Materials Project"}, {"formula": "KAs", "space_group": "P2_12_12_1", "share_of_atoms": 0.095, "formation_energy_eV_per_atom": -0.592, "structure_is_from": "the Materials Project"}], "energy_above_that_mixture_meV_per_atom": -39}, "measured": ["Measured at an unlisted temperature: a = 4.506 Å and c = 9.976 Å (Zeitschrift für Naturforschung B 35, 114, 1980; COD 7221177). The relaxed volume is 1.0% smaller.", "Measured: band gap 0.14 eV (single crystal, thermal activation fit of resistivity).", "Measured: volume 29.24 Å³/atom (diffraction)."], "structure": {"cell": {"a": 4.54, "c": 9.733}, "sites": [["K", "2a", 0, 0, 0], ["Hg", "2c", "1/3", "2/3", 0.25], ["As", "2d", "1/3", "2/3", 0.75]], "relaxed_in": "r²SCAN+rVV10", "before_relaxation": {"source": "a measured one from the Crystallography Open Database", "space_group": "P6_3/mmc", "cell": {"a": 4.506, "c": 9.976}, "sites": [["K", "2a", 0, 0, 0], ["Hg", "2c", "1/3", "2/3", 0.25], ["As", "2d", "1/3", "2/3", 0.75]]}}, "notes_on_the_results": {"notes": ["The states at the Fermi level are averaged over about 0.1 eV. Its bands overlap so little that this average may be what gives it most of them, so they and the Sommerfeld coefficient are only rough.", "Through its 3 As, Hg shares corners with 6 Hg (Hg–As–Hg 120°). That count leaves out K.", "The formation energy is relative to bcc K, solid Hg and grey As.", "Learned potentials relaxed some other structures of this formula and put them higher, and DFT didn't calculate them, so one may still be lower. The nearest are in space groups P-6m2 and P4/nmm, and are estimated to lie about 20 and 100 meV per atom higher.", "The relaxed crystal is itself among the listed phases, one from the Materials Project, and the Materials Project or the COD lists a sample in its space group.", "No lower state came from starting with parallel spins.", "It has no gap, as the valence and conduction bands overlap, by at least 0.07 eV.", "With spin–orbit coupling any gap is at most 0.03 eV.", "Its bands, in r²SCAN+rVV10, touch or overlap only slightly, and that functional can close a real gap."]}, "run_times": {"relaxation_and_ground_state": ["Our DFT code, r²SCAN+rVV10 single point, 5 runs (6 atoms): from 7 s (256 k-points, light settings) to 10 s (605 k-points) on 4 vCPUs (AMD EPYC), summing to 45 s.", "Our DFT code, r²SCAN+rVV10 relaxation (6 atoms, 256 k-points, 5 steps): 15 s on 4 vCPUs (AMD EPYC).", "Our DFT code, r²SCAN+rVV10 single point with band energies, 2 runs (6 atoms, 324 k-points): 5 s (bands at 129 k-points) and 10 s (bands at 361 k-points) on 16 vCPUs (AMD EPYC).", "Our DFT code, r²SCAN+rVV10 single point with band energies, 2 runs (6 atoms, 324 k-points, bands at 20 k-points): 8 to 9 s each on 4 vCPUs (AMD EPYC).", "Our DFT code, r²SCAN+rVV10 single point with density of states (6 atoms, 147 k-points, 1,176-point k-mesh for the density of states): 11 s on 4 vCPUs (AMD EPYC).", "Our DFT code, r²SCAN+rVV10+SOC single point with density of states (6 atoms, 147 k-points, 1,176-point k-mesh for the density of states): 30 s on 16 vCPUs (AMD EPYC).", "Our DFT code, r²SCAN+rVV10+SOC single point with band energies (6 atoms, 147 k-points, bands at 10 k-points): 6 s on 16 vCPUs (AMD EPYC).", "Together these used 19 vCPU-minutes."]}}